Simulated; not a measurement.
{"formula": "InBr", "space_group": "Cmcm", "property": "Bader charges", "method": {"name": "r²SCAN+rVV10, with Bader's analysis of the density", "program": "our DFT code", "known_error": "In our tests on over 100 crystals, our DFT code's and VASP's mean charges of an element differed by 0.01 e in the median, and by about 0.3 e at most, in perchlorates, where our DFT code's match a calculation with all the electrons."}, "notes": ["A Bader charge is not an oxidation state: in a salt it's usually smaller, and in an alloy it also counts how the atoms share the space.", "Our own script averages the atoms' charges, and gives any maximum of the density on a bond between two like atoms of a non-metal or metalloid to those atoms."], "caution": "The crystal's structure or ground state is in some doubt; see the notes after the results.", "structure": {"cell": {"a": 4.514, "b": 12.203, "c": 4.518}, "sites": [["In", "4c", 0, 0.1041, 0.25], ["Br", "4c", 0, 0.3482, 0.25]], "relaxed_in": "r²SCAN+rVV10", "starting_structure": "a measured one from the Crystallography Open Database"}, "values": {"mean_charges_e": {"In": 0.69, "Br": -0.69}, "mean_basin_volumes_Å3": {"In": 27.2, "Br": 35.0}}, "ground_state": {"method": "r²SCAN+rVV10", "program": "our DFT code", "energy_above_hull_meV_per_atom": 0, "magnetic_order": "none"}, "notes_on_the_results": {"notes": ["The remaining notes are on the crystal's structure and ground state.", "The crystal's strongest bonds, judged by their lengths, formed separate groups or atoms before its relaxation, and now form a three-dimensional network.", "Only estimates put some other structures of this formula higher, so one may still be lower. They rest partly on a stored DFT result in VASP's r²SCAN, shifted by a fit to the scale of our DFT code's r²SCAN+rVV10, and partly on a structure that a learned potential relaxed, and DFT didn't.", "At its size, the gap in r²SCAN+rVV10 is typically 20 to 40% too narrow, by our tests, and can be under half the real one."]}, "run_times": {"this_property": ["Our DFT code, r²SCAN+rVV10 single point with Bader charges (4 atoms, 288 k-points): 10 s on 4 vCPUs (AMD EPYC)."]}}